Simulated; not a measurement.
{"formula": "NdAu2Ge2", "space_group": "I4/mmm", "property": "surface energy and work function", "of": {"face": "(1 0 1)", "terminations": ["Au, with Ge at 0.54 Å beneath it as cut", "Nd, with Au at 1.02 Å beneath it as cut"]}, "method": {"name": "r²SCAN on a slab", "program": "our DFT code", "known_error": "In our r²SCAN tests, work functions were 0.2 eV too low on average and up to 0.7 (37 faces of 16 crystals), and five elements' mean surface energies within 21% of measurement; compounds' are untested."}, "notes": ["The surface stress is rough: in our test on one face of a metal, it went from 0.8 to 1.9 N/m with the mesh and the thickness.", "The cut breaks 15.9 Nd–Au (3.43 Å), 15.9 Nd–Ge (3.34 Å), 8.0 Au–Au (3.11 Å) and 8.0 Au–Ge (2.61 Å) bonds per nm², for the two new faces together.", "The slab's two sides differ, so its energy and stress are their means, and any pair of numbers is in the order of the terminations.", "The slab is bare and stoichiometric. A learned potential (PET-OMat) chose its cut and starting positions, from which r²SCAN relaxed it, with its middle held. A reconstruction may have been missed, and no other thickness was tried.", "The values leave out spin–orbit coupling.", "The remaining notes are on the crystal's structure and ground state.", "Nd is calculated as trivalent, with its 4f electrons held in the core, so their moment and levels are left out. Its PAW file is pslibrary's, regenerated with an added f projector that was set by agreement with VASP.", "The ground state's values with spin–orbit coupling are our DFT code's without it, plus the changes that VASP finds in r²SCAN, since our DFT code can't add it with our PAW files that hold 4f electrons in the core."], "structure": {"cell": {"a": 4.401, "c": 10.515}, "sites": [["Nd", "2a", 0, 0, 0], ["Au", "4d", 0, 0.5, 0.25], ["Ge", "4e", 0, 0, 0.3841]], "relaxed_in": "r²SCAN", "starting_structure": "a calculated one from the Materials Project", "slab": {"atoms": 20, "thickness_A": 16.2, "surface_cell": {"a": 4.4, "b": 6.11, "gamma": 111.1}}}, "values": {"mean_surface_energy_J_per_m2": 0.98, "work_function_eV": [4.73, 2.45], "mean_tensile_surface_stress_averaged_over_directions_N_per_m": 0.9, "outer_atoms_move_out_from_slab_middle_A": [{"Au": -0.47}, {"Nd": -0.48}]}, "ground_state": {"method": "r²SCAN", "program": "our DFT code", "energy_above_hull_meV_per_atom": 10, "magnetic_order_without_4f_moments": "none"}, "notes_on_the_results": {"notes": ["Another cut of this face gives 0.92 J/m²."]}, "run_times": {"this_property": ["The learned potential PET-OMat, first guess at the structure, which DFT may not use (5 atoms): 13 s on 4 vCPUs (AMD EPYC).", "The learned potential PET-OMat, screening and relaxations of candidate slabs, 3 runs (at most 112 atoms): from 39 s (1 face) to 3.5 min (12 faces) on 16 vCPUs, summing to 5.0 min.", "Our DFT code, r²SCAN relaxation in a fixed cell, 4 runs (cell with vacuum): from 35 s (30 atoms, 36 k-points, 6 steps) to 1.9 min (30 atoms, 45 k-points, 6 steps) on 16 vCPUs, summing to 3.9 min.", "Our DFT code, r²SCAN single point, 3 runs: from 86 s (5 atoms, 2,704 k-points) to 6.8 min (30 atoms, 91 k-points, cell with vacuum) on 4 vCPUs (Intel Xeon), summing to 10 min.", "Our DFT code, r²SCAN single point, 5 runs: from 15 s (10 atoms, 1,053 k-points) to 72 s (40 atoms, 65 k-points, cell with vacuum) on 16 vCPUs, summing to 4.2 min.", "Together these used 4.2 vCPU-hours.", "These runs were for 4 cuts of its faces together."]}}